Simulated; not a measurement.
{"property": "energy of a planar fault", "host": "ZnS", "host_structure": "zinc-blende", "fault": "antiphase boundary on (1 1 0)", "condition": "−3% of normal strain", "series": ["The antiphase boundary on (1 1 0) in zinc-blende ZnS, by normal strain"], "definition": "The energy is the excess over the perfect crystal, for each unit of the fault's area. The two elements change places across the boundary, so that as built like atoms bond, as many of each. As it relaxed, its two sides moved 0.9 Å sideways from the ideal structure's. The strain lies along the normal, with the plane's lattice held, and the crystal free to shear. Every functional's energy is at r²SCAN's constant normal stress, and counts the work done against that, which is most of the strain's effect, so their agreement on it says little.", "method": "r²SCAN, with plane waves and PAW, in a periodic cell of 64 atoms with no vacuum, and two boundaries in its 59 Å. Its structure was searched for in the unstrained neutral crystal. The learned potential PET-MAD relaxed 4 shaken starts. None of those settled as this fault. r²SCAN relaxed the ideal structure and a shake of the best, with the atoms and the cell's third vector free. No atom was added or removed. The best was then shaken and relaxed again with the normal strain, so a quite different form that this favours would be missed. The plane waves faded out smoothly about a cutoff of 360 eV, with Gaussian smearing of 0.01 eV, and energies are taken to zero width. It was relaxed on 7×5×1 k-points, and its energy is on 12×9×1. The DFT code's search for lower electronic states ran on each final structure, and included magnetic ones. HSE06, PBEsol and LDA repeated it as single points on r²SCAN's structures, at 300, 300 and 300 eV. The structures were scaled by 0.994 for PBEsol and 0.983 for LDA, which brings the pure host to that functional's own volume. HSE06 took the coarser mesh, and its energies add r²SCAN's change from that to the finer one. TASK gave band edges alone. There is no spin–orbit coupling, and no vibration or temperature. Neighbours are listed out to 2.85 Å, or to 1.22 times the nearest one's distance if that is more.", "known_errors": "Boundaries of this sort haven't been checked against measurements. Cells half as long again moved 14 faults' energies by 1.2 mJ/m² (0.5%) on average, and at most by 9 (2.5%). A search with about three times the starts changed none of 19 boundaries drawn at random. The effect of strain or of carriers hasn't been checked against measurements.", "doubts": ["Some of these results are doubtful; see the notes after them."], "fault_energy_mJ_per_m2": {"r2SCAN": 2590, "HSE06": 2619, "PBEsol": 2363, "LDA": 2429}, "agreement": "The methods agree on the sign. They span 256, or 10% of their mean size.", "band_edges": {"about": "These are one-electron levels of the repeated cell, with no exciton. Each shift is from the perfect crystal's edge, aligned by the atoms' potentials midway between faults, and a narrowing over the gap means that the bands overlap. r²SCAN looked for the edges at the crystal's valleys and along lines of the plane's zone, and the other functionals took its best k-points, which are in the cell's first two reciprocal vectors. A share is a level's within 4 Å of a fault's middle, where 25% of the atoms lie. A level that the fault binds weakly or repels depends on the faults' spacing. A shift away from the gap comes from the repetition, and a lone fault has none. Against 12 measured falls of an exciton's energy at stacking faults, HSE06's narrowing had a median error of 23% (0.03 eV). It was within 15% for six of seven faults in 4H-SiC and 78% too large for the (4,1) fault, and 31 to 52% too small in GaN, ZnO and GaAs. Other boundaries' levels weren't checked. Cells half as long again moved five narrowings by 0.02 eV (14%) on average, and more than doubled 3C-SiC's, which is polar.", "HSE06": {"perfect_gap_eV": 3.387, "narrowing_eV": 1.723, "last_filled_level": {"shift_eV": 1.344, "share_near_a_fault": 0.95, "k_in_the_plane": [0.5, 0.0]}, "first_empty_level": {"shift_eV": -0.378, "share_near_a_fault": 0.63, "k_in_the_plane": [0.0, 0.0]}}, "r2SCAN": {"perfect_gap_eV": 2.72, "narrowing_eV": 1.543, "last_filled_level": {"shift_eV": 1.075, "share_near_a_fault": 0.94, "k_in_the_plane": [0.5, 0.0]}, "first_empty_level": {"shift_eV": -0.468, "share_near_a_fault": 0.68, "k_in_the_plane": [0.0, 0.0]}}, "TASK": {"perfect_gap_eV": 3.888, "narrowing_eV": 2.273, "last_filled_level": {"shift_eV": 1.159, "share_near_a_fault": 0.94, "k_in_the_plane": [0.5, 0.0]}, "first_empty_level": {"shift_eV": -1.114, "share_near_a_fault": 0.86, "k_in_the_plane": [0.0, 0.0]}}, "agreement_on_the_narrowing": "The methods agree on the sign. They span 0.73, or 40% of their mean size."}, "at_the_fault_r2SCAN": {"energy_for_each_cell_of_the_plane_meV": 3321.5, "area_of_that_cell_ang2": 20.55, "on_the_coarser_mesh_mJ_per_m2": 2590, "expansion_along_the_normal_ang": 0.108, "nearest_inequivalent_atoms": [{"element": "Zn", "height_ang": -4.73, "neighbours_ang": "1 S at 2.285, 1 S at 2.297, 2 S at 2.313", "bader_charge_e": 0.96}, {"element": "S", "height_ang": -4.62, "neighbours_ang": "2 Zn at 2.313, 1 Zn at 2.318, 1 Zn at 2.331", "bader_charge_e": -0.96}, {"element": "S", "height_ang": -2.92, "neighbours_ang": "1 Zn at 2.285, 2 Zn at 2.299, 1 Zn at 2.317", "bader_charge_e": -0.97}, {"element": "Zn", "height_ang": -2.77, "neighbours_ang": "2 S at 2.299, 1 S at 2.331, 1 S at 2.381", "bader_charge_e": 0.97}, {"element": "S", "height_ang": -0.97, "neighbours_ang": "1 S at 2.107, 1 Zn at 2.381, 2 Zn at 2.441", "bader_charge_e": -0.53}, {"element": "Zn", "height_ang": -0.85, "neighbours_ang": "1 Zn at 2.294, 1 S at 2.317, 2 S at 2.441", "bader_charge_e": 0.52}]}, "perfect_crystal_r2SCAN": {"space_group": "F-43m (216)", "unstrained_cell_to_which_the_indices_refer": {"a_ang": 5.39, "b_ang": 5.39, "c_ang": 5.39, "alpha": 90.0, "beta": 90.0, "gamma": 90.0}, "bulk_modulus_at_fixed_shape_and_sites_GPa": 79, "unstrained_gap_eV": 2.71, "stress_xx_yy_zz_GPa_tension_positive": [-1.2, -2.1, -4.3], "atoms": [{"element": "Zn", "neighbours_ang": "2 S at 2.306, 2 S at 2.316", "bader_charge_e": 0.97}, {"element": "S", "neighbours_ang": "2 Zn at 2.306, 2 Zn at 2.316", "bader_charge_e": -0.97}]}, "structure_r2SCAN": {"space_group": "Pnnm (58)", "cell_ang": [[3.812, 0.0, 0.0], [0.0, 5.39, 0.0], [0.0, 0.0, 59.371]], "atoms_ang": ["Zn 1.904 3.152 0.825", "S -0.002 4.468 0.813", "Zn -0.002 0.458 2.659", "S 1.904 1.774 2.675", "Zn 1.904 3.151 4.529", "S -0.002 4.467 4.505", "Zn -0.002 0.460 6.344", "S 1.904 1.776 6.383", "Zn 1.904 3.151 8.247", "S -0.002 4.464 8.183", "Zn -0.002 0.471 10.006", "S 1.904 1.777 10.113", "Zn 1.904 3.187 11.969", "S -0.002 4.465 11.814", "Zn -0.002 0.102 13.891", "S 1.904 1.622 13.763", "S 1.904 2.424 15.711", "Zn -0.002 3.944 15.584", "S -0.002 -0.419 17.661", "Zn 1.904 0.859 17.506", "S 1.904 2.269 19.361", "Zn -0.002 3.575 19.469", "S -0.002 -0.418 21.292", "Zn 1.904 0.895 21.228", "S 1.904 2.270 23.091", "Zn -0.002 3.586 23.131", "S -0.002 -0.421 24.970", "Zn 1.904 0.895 24.946", "S 1.904 2.272 26.800", "Zn -0.002 3.588 26.815", "S -0.002 -0.422 28.661", "Zn 1.904 0.894 28.649", "S 1.904 2.273 30.499", "Zn -0.002 3.589 30.511", "S -0.002 -0.423 32.360", "Zn 1.904 0.893 32.345", "S 1.904 2.275 34.190", "Zn -0.002 3.590 34.214", "S -0.002 -0.425 36.069", "Zn 1.904 0.891 36.030", "S 1.904 2.277 37.868", "Zn -0.002 3.590 37.932", "S -0.002 -0.426 39.799", "Zn 1.904 0.880 39.691", "S 1.904 2.277 41.499", "Zn -0.002 3.554 41.654", "S -0.002 -0.271 43.449", "Zn 1.904 1.249 43.576", "Zn 1.904 2.797 45.269", "S -0.002 4.317 45.397", "Zn -0.002 0.492 47.191", "S 1.904 1.769 47.346", "Zn 1.904 3.166 49.154", "S -0.002 4.472 49.047", "Zn -0.002 0.456 50.913", "S 1.904 1.769 50.977", "Zn 1.904 3.155 52.816", "S -0.002 4.471 52.777", "Zn -0.002 0.456 54.631", "S 1.904 1.771 54.655", "Zn 1.904 3.153 56.501", "S -0.002 4.469 56.485", "Zn -0.002 0.457 58.335", "S 1.904 1.773 58.347"]}, "notes_on_the_results": {"doubts": ["This boundary is only metastable. "]}, "run_times": ["r²SCAN relaxation of the perfect crystal, in the DFT code (2 atoms): 7 s on 8 vCPUs (AMD EPYC).", "a search of a boundary's structures on the learned potential PET-MAD (64 atoms): 38 s on 16 vCPUs (AMD EPYC).", "r²SCAN relaxation of a fault, with single points of it and of the perfect crystal, in the DFT code (64 atoms): 971 s on 16 vCPUs (AMD EPYC 9755).", "r²SCAN relaxation of a fault under its strain or carriers, with single points of it and of the perfect crystal, in the DFT code (64 atoms): 871 s on 16 vCPUs (Intel Xeon).", "HSE06 single points on r²SCAN's structures, in the DFT code (64 atoms): 639 s on 16 vCPUs (AMD EPYC).", "PBEsol search for the perfect crystal's volume, in the DFT code (2 atoms): 4 s on 8 vCPUs (AMD EPYC).", "PBEsol single points on r²SCAN's structures, in the DFT code (64 atoms): 112 s on 16 vCPUs (AMD EPYC).", "LDA search for the perfect crystal's volume, in the DFT code (2 atoms): 4 s on 8 vCPUs (AMD EPYC).", "LDA single points on r²SCAN's structures, in the DFT code (64 atoms): 171 s on 16 vCPUs (Intel Xeon).", "TASK single points on r²SCAN's structures, in the DFT code (64 atoms): 209 s on 32 vCPUs (AMD EPYC)."]}